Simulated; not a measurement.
{"property": "energy of a planar fault", "host": "C", "host_structure": "diamond-cubic", "fault": "coherent twin boundary on (1 1 1)", "condition": "10×10²⁰ free holes per cm³", "series": ["The coherent twin boundary on (1 1 1) in diamond-cubic C, by free carriers"], "definition": "The energy is the excess over the perfect crystal, for each unit of the fault's area. The carriers have a uniform background of opposite charge in place of dopants, in the neutral crystal's lattice. The smearing weakens their binding, and a deep level can draw only on the carriers of this short cell.", "method": "r²SCAN, with plane waves and PAW, in a periodic cell of 68 atoms with no vacuum, and two boundaries in its 70 Å. The stacking defines the structure, so none was searched for. The atoms and the cell relaxed along the normal, keeping the threefold symmetry. The plane waves faded out smoothly about a cutoff of 390 eV, with Gaussian smearing of 0.1 eV, and energies are taken to zero width. It was relaxed on 20×20×1 k-points, and its energy is on 40×40×2. The DFT code's search for lower electronic states ran on each final structure, and included magnetic ones. HSE06, PBEsol and LDA repeated it as single points on r²SCAN's structures, at 390, 390 and 390 eV. The structures were scaled by 0.998 for PBEsol and 0.992 for LDA, which brings the pure host to that functional's own volume. HSE06 took the coarser mesh, and its energies add r²SCAN's change from that to the finer one. There is no spin–orbit coupling, and no vibration or temperature. Neighbours are listed out to 1.88 Å, or to 1.22 times the nearest one's distance if that is more.", "known_errors": "Against measured intrinsic, I2 and single Shockley faults in 20 semiconductors, the median error was 10% (6 mJ/m²) in r²SCAN, 11% in HSE06, 18% in PBEsol and 29% in LDA. r²SCAN missed by a factor of 1.7 to 4.6 in ZnO, where it was low, and in GaN, InN, BeO, ZnS and ZnSe, where it was high. Other stackings' energies weren't checked. Cells half as long again moved 14 faults' energies by 1.2 mJ/m² (0.5%) on average, and at most by 9 (2.5%). The effect of strain or of carriers hasn't been checked against measurements.", "fault_energy_mJ_per_m2": {"r2SCAN": 121, "HSE06": 132, "PBEsol": 96.6, "LDA": 106}, "agreement": "The methods agree on the sign. They span 35.4, or 31% of their mean size.", "at_the_fault_r2SCAN": {"energy_for_each_cell_of_the_plane_meV": 41.3, "area_of_that_cell_ang2": 5.49, "on_the_coarser_mesh_mJ_per_m2": 120, "expansion_along_the_normal_ang": 0.028, "layers_by_cubic_or_hexagonal_stacking": "cccccccchcccccccccccccccchcccccccc", "nearest_inequivalent_atoms": [{"element": "C", "height_ang": -5.41, "stacking": "cubic", "neighbours_ang": "4 C at 1.542", "bader_charge_e": 0.01}, {"element": "C", "height_ang": -4.9, "stacking": "cubic", "neighbours_ang": "4 C at 1.542", "bader_charge_e": 0.01}, {"element": "C", "height_ang": -3.35, "stacking": "cubic", "neighbours_ang": "4 C at 1.542", "bader_charge_e": 0.01}, {"element": "C", "height_ang": -2.84, "stacking": "cubic", "neighbours_ang": "4 C at 1.541", "bader_charge_e": 0.01}, {"element": "C", "height_ang": -1.3, "stacking": "cubic", "neighbours_ang": "4 C at 1.542", "bader_charge_e": 0.01}, {"element": "C", "height_ang": -0.78, "stacking": "hexagonal", "neighbours_ang": "3 C at 1.543, 1 C at 1.564", "bader_charge_e": 0.0}]}, "perfect_crystal_r2SCAN": {"space_group": "Fd-3m (227)", "unstrained_cell_to_which_the_indices_refer": {"a_ang": 3.56, "b_ang": 3.56, "c_ang": 3.56, "alpha": 90.0, "beta": 90.0, "gamma": 90.0}, "bulk_modulus_at_fixed_shape_and_sites_GPa": 452, "unstrained_gap_eV": 4.36, "atoms": [{"element": "C", "neighbours_ang": "4 C at 1.541", "bader_charge_e": 0.01}]}, "structure_r2SCAN": {"space_group": "P6_3/mmc (194)", "cell_ang": [[2.517, 0.0, 0.0], [1.259, 2.18, 0.0], [0.0, 0.0, 69.936]], "atoms_ang": ["C 0.000 0.000 -0.029", "C 0.000 0.000 1.513", "C 2.517 1.453 2.027", "C 2.517 1.453 3.568", "C 1.259 0.727 4.082", "C 1.259 0.727 5.623", "C 0.000 0.000 6.137", "C 0.000 0.000 7.679", "C 2.517 1.453 8.193", "C 2.517 1.453 9.734", "C 1.259 0.727 10.248", "C 1.259 0.727 11.789", "C 0.000 0.000 12.303", "C 0.000 0.000 13.844", "C 2.517 1.453 14.359", "C 2.517 1.453 15.898", "C 1.259 0.727 16.416", "C 1.259 0.727 17.981", "C 2.517 1.453 18.499", "C 2.517 1.453 20.038", "C 0.000 0.000 20.553", "C 0.000 0.000 22.094", "C 1.259 0.727 22.608", "C 1.259 0.727 24.149", "C 2.517 1.453 24.663", "C 2.517 1.453 26.204", "C 0.000 0.000 26.718", "C 0.000 0.000 28.260", "C 1.259 0.727 28.774", "C 1.259 0.727 30.315", "C 2.517 1.453 30.829", "C 2.517 1.453 32.370", "C 0.000 0.000 32.884", "C 0.000 0.000 34.426", "C 1.259 0.727 34.939", "C 1.259 0.727 36.481", "C 2.517 1.453 36.995", "C 2.517 1.453 38.536", "C 0.000 0.000 39.050", "C 0.000 0.000 40.591", "C 1.259 0.727 41.105", "C 1.259 0.727 42.647", "C 2.517 1.453 43.160", "C 2.517 1.453 44.702", "C 0.000 0.000 45.216", "C 0.000 0.000 46.757", "C 1.259 0.727 47.271", "C 1.259 0.727 48.812", "C 2.517 1.453 49.327", "C 2.517 1.453 50.866", "C 0.000 0.000 51.384", "C 0.000 0.000 52.948", "C 2.517 1.453 53.467", "C 2.517 1.453 55.006", "C 1.259 0.727 55.521", "C 1.259 0.727 57.062", "C 0.000 0.000 57.576", "C 0.000 0.000 59.117", "C 2.517 1.453 59.631", "C 2.517 1.453 61.172", "C 1.259 0.727 61.686", "C 1.259 0.727 63.228", "C 0.000 0.000 63.741", "C 0.000 0.000 65.283", "C 2.517 1.453 65.797", "C 2.517 1.453 67.338", "C 1.259 0.727 67.852", "C 1.259 0.727 69.393"]}, "notes_on_the_results": {"doubts": ["In HSE06 the DFT code warned of excitonic_instability. That is a numerical caution on a cell with little or no gap, and not a finding."]}, "run_times": ["r²SCAN relaxation of the perfect crystal, in the DFT code (2 atoms): 6 s on 8 vCPUs (AMD EPYC).", "r²SCAN relaxation of a fault, with single points of it and of the perfect crystal, in the DFT code (68 atoms): 607 s on 16 vCPUs (Intel Xeon 6975P-C).", "HSE06 single points on r²SCAN's structures, in the DFT code (68 atoms): 1,406 s on 32 vCPUs (AMD EPYC 9755).", "PBEsol search for the perfect crystal's volume, in the DFT code (2 atoms): 3 s on 8 vCPUs (AMD EPYC).", "PBEsol single points on r²SCAN's structures, in the DFT code (68 atoms): 453 s on 16 vCPUs (Intel Xeon Platinum 8488C).", "LDA search for the perfect crystal's volume, in the DFT code (2 atoms): 3 s on 8 vCPUs (AMD EPYC).", "LDA single points on r²SCAN's structures, in the DFT code (68 atoms): 400 s on 16 vCPUs (Intel Xeon 6975P-C)."]}